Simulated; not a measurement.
{"formula": "Sc4Co2CuZn", "space_group": "R-3m", "property": "optical response and colour of a metal", "method": {"name": "r²SCAN", "program": "dft", "known_error": "In our tests on 21 metals, its reflectance near 633 nm missed the measured one by 4 percentage points in the median, but by 19 to 28 in copper, TiN and AuAl₂, and in an earlier test by 38 in VN."}, "notes": ["The spectrum is that of independent particles, without local fields or spin–orbit coupling. The free electrons' damping isn't calculated, but taken as 0.1 eV. The transitions between bands are smeared by 0.1 eV, and their lifetimes, which would smooth peaks and dips, are left out.", "A reflectance is a flat surface's at normal incidence, and the colour is that of its mirror reflection in daylight. They and ε are means over polarisations. The film is free-standing and has that mean ε, and the sunlight is AM1.5G. The sphere is far smaller than the wavelength, and a value for a range is a mean over photon energy. The dip is the lowest clear local minimum from 390 to 750 nm, and its place is only rough.", "These are the figures of the magnetic order that is given, and can change much with that order. The plasma energy and colour can be far off if the moments are false.", "The lowest plasmon is taken as the first energy at which ε₁ rises through zero with an ε₂ under 2, or under 5 if that zero is sharp. The strongest peak of energy loss can lie far higher. Over 8 eV ε₁ often grazes zero, so the plasmon can be many eV wide, and another zero could have counted. Its energy hasn't been tested against measurement.", "The remaining notes are on the crystal's structure and ground state.", "r²SCAN puts the magnetic metals Cr, Fe and Co too low in energy beside many of their compounds, so one that has been made can seem unstable, most of all where that element is among its competing phases.", "r²SCAN can give a metal moments that are too large, or that the real one lacks, and can choose the wrong order."], "values": {"unscreened_plasma_energy_of_free_electrons_eV": 4.58, "least_unscreened_plasma_energy_over_polarisations_eV": 4.41, "polarisation_of_plasmon_and_onset": "none, as they are those of the mean ε", "lowest_plasmon_eV": 13.56, "interband_onset_eV": null, "reflectance_percent": {"450 nm": 40, "550 nm": 47, "633 nm": 52, "650 nm": 51}, "permittivity_at_633_nm": {"ε1": -0.8, "ε2": 18}, "dip_in_reflectance": {"wavelength_nm": 420, "reflectance_percent": 36}, "interband_ε2": {"0.5 eV": 36, "0.75 eV": 23, "1 eV": 17, "1.25 eV": 14, "1.5 eV": 10, "2 eV": 17, "3 eV": 9.4, "5 eV": 7.0}, "plasmonic_quality_−ε1/ε2_at_633_nm": 0.05, "colour_CIELAB": {"L*": 75, "a*": 2, "b*": 10, "C*": 10}, "sunlight_absorbed_by_an_opaque_piece_percent": 45, "daylight_through_a_10_nm_film_percent": 34, "width_of_hyperbolic_range_eV": 0.0, "absorption_of_a_small_sphere_in_water_um2_per_um3": {"400 to 700 nm": 19, "700 to 1350 nm": 8.9}, "mean_interband_ε2_from_800_to_2500_nm": 18}, "structure": {"cell": {"a": 4.554, "c": 22.293}, "sites": [["Sc", "6c", 0, 0, 0.1235], ["Sc", "6c", 0, 0, 0.3736], ["Co", "6c", 0, 0, 0.249], ["Cu", "3a", 0, 0, 0], ["Zn", "3b", 0, 0, 0.5]], "relaxed_in": "r²SCAN", "starting_structure": "a calculated one from the Alexandria database"}, "ground_state": {"method": "r²SCAN", "program": "dft", "energy_above_hull_meV_per_atom": 46, "magnetic_order": "ferromagnetic"}, "notes_on_the_results": {"notes": ["The free electrons' plasma energy is 4.58 eV (4.7 across c and 4.4 along c). The mean ε₁ first rises through zero at 1.50 eV, but with an ε₂ of 11 that is too damped to count as a plasmon. The lowest zero that is sharp, or has little loss, is the plasmon at 13.56 eV.", "Up to 8 eV, the mean ε₂ of the transitions between bands has local peaks of 18 at 1.9 eV and 13 at 3.3 eV. It is already over 1 at 0.3 eV, the lowest energy that is looked at, so no onset is given. A clear window, in which it stays under 1 just above the plasmon, is looked for only where the plasmon lies under 5 eV.", "Between 0.5 and 5 eV, a small sphere of it in water absorbs with its most prominent peak at 1.44 eV, where its cross-section for each volume is 15 μm² per μm³ and ε is −2.6 + 10i for the polarisation that absorbs most. By 5 eV that cross-section has risen further, to 74. The sphere's plasmon needs ε₁ near −3.5 and a small ε₂."]}, "run_times": {"this_property": ["r²SCAN single point with independent-particle optics (8 atoms, 864 k-points, 127 bands, k·p interpolation between the k-points, spin-polarised): 67 s on 16 vCPUs (AMD EPYC)."]}}